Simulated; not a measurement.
{"formula": "Cs2TlPb2F7", "space_group": "C2/m", "property": "electric field gradients and quadrupole couplings", "method": {"name": "r²SCAN", "program": "dft", "known_error": "In our tests on 74 crystals, 83 quadrupole couplings of various elements lay typically 10% from the measured ones, and within 25% four times in five, though small ones can be far off."}, "notes": ["The gradients are for atoms at rest. Vzz is the tensor's principal value of largest size. A coupling is the size of eQVzz/h, for the isotope's tabulated quadrupole moment Q (Stone, IAEA, INDC(NDS)-0833, 2021). A site's number counts its element's sites in the structure's order.", "Spin–orbit coupling is left out, which can move the gradients at and beside Tl and Pb. In our tests it moved some heavy elements' by next to nothing, and Bi's in Bi₂Se₃ by over half.", "We haven't compared a gradient at Tl and Pb with measurement, so the known error doesn't cover it.", "The remaining notes are on the crystal's structure and ground state.", "Without spin–orbit coupling, the gap in r²SCAN of a halide of Tl or Pb is typically about 10% too narrow.", "With spin–orbit coupling a gap in r²SCAN is usually too narrow, so it needn't be nearer the real one than the gap without."], "caution": "Some of these results are doubtful; see the notes after them.", "values": {"sites": {"Cs": {"Vzz_1e21_V_per_m2": -7.75, "asymmetry": 0.82, "Vzz_axis": "at 25° to its shortest bond (to F)", "isotope": "133Cs", "quadrupole_coupling_size_MHz": 0.643, "highest_NQR_line_MHz": 0.128}, "Tl": {"Vzz_1e21_V_per_m2": -10.5, "asymmetry": 0.45}, "Pb": {"Vzz_1e21_V_per_m2": -7.07, "asymmetry": 0.52}, "F1": {"Vzz_1e21_V_per_m2": 4.98, "asymmetry": 0.21}, "F2": {"Vzz_1e21_V_per_m2": 1.09, "asymmetry": 0.81}, "F3": {"Vzz_1e21_V_per_m2": 4.27, "asymmetry": 0.31}}}, "structure": {"cell": {"a": 6.369, "b": 7.051, "c": 12.578, "beta": 103.27}, "sites": [["Cs", "4i", 0.1875, 0, 0.3722], ["Tl", "2a", 0, 0, 0], ["Pb", "4i", 0.4085, 0, 0.8073], ["F", "2b", 0, 0.5, 0], ["F", "4i", 0.2757, 0, 0.6064], ["F", "8j", 0.129, 0.2021, 0.8214]], "relaxed_in": "r²SCAN", "starting_structure": "a calculated one from the Alexandria database"}, "ground_state": {"method": "r²SCAN", "program": "dft", "energy_above_hull_meV_per_atom": 60, "magnetic_order": "none"}, "notes_on_the_results": {"notes": ["Where the asymmetry is near 1, Vzz's sign and axis say little."]}, "run_times": {"this_property": ["r²SCAN single point with electric field gradients (12 atoms, 147 k-points): 22 s on 4 vCPUs (Intel Xeon)."]}}